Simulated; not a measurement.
{"film": "amorphous Ga–Zn oxide (Ga:Zn = 1:2)", "defect": "one H in an oxygen vacancy", "method": "Plane-wave PAW DFT in VASP 6.6.1, with the potentials In_d, Ga_d_GW, Zn, O and H, at 450 eV, in a periodic amorphous cell of about 72 metal atoms, made self-consistent at the one k-point (¼, ¼, ¼). Each run begins with a rough one in PBEsol, which in a charged cell gives a BRMIX warning, as it starts from neutral atoms. Every run is a single point at a structure that r²SCAN relaxed in our DFT code, in a cell that a learned potential had quenched. A defect's structure is a minimum from a search about one site. It needn't be the lowest there, nor its charge the stable one. The cell has one defect for about 100 O, and a uniform background cancels any charge. Its O are matched to the perfect film's by the least movement, which also names any vacant site, and a distance from the defect is from the nearest of that site and its H. r²SCAN and LAK are meta-GGAs, and HSE06 is a screened hybrid. A shift is a core electron's binding energy, as XPS sees it, less its element's mean in the perfect cell. An initial-state shift has no hole, and is that of the depth of r²SCAN's 1s level, for the metals too. A shift with the hole comes from the cost in total energy of taking an electron from one atom's O 1s, In 3d, Ga 2p or Zn 2p shell and out of the cell, while the valence electrons relax, without spin, and the atoms and the other core electrons are held. That cost less the 1s level's depth is set against its mean over eight O, or two atoms of that metal, drawn at random from the perfect cell, and the difference is added to the initial-state shift. A defect's cell is aligned with the perfect one on the levels of the half of the atoms that lie furthest from the defect. The atoms described are any hydroxyl's O, the nearest metal to any H on metal and, where electrons are trapped, the nearby metal or pair of metals whose spheres gain most s electrons in r²SCAN. Beside an H, those must also match the metals that hold the electrons in our DFT code. If that leaves no O or no metal, the most changed one is added, which is that within 4 Å whose 1s level the defect moves most, up or down. In, Ga and Zn count as bonded to O within 2.65, 2.35 and 2.5 Å, and to H within 2.45, 2.2 and 2.25, and H to O within 1.3.", "film's_making": "The film is modelled by 7 cubic, periodic and stoichiometric cells of 156 atoms, with no surface and no hydrogen of their own. A learned potential cooled each from a melt, at 30 K/ps from 1,900 to 700 K, at no pressure. Most compositions were cooled more slowly, but those like this one then tend to crystallise. 1 more of this film's cells was dropped for beginning to crystallise. r²SCAN relaxed the cells to zero pressure, though a cube keeps a shear stress of about 1 GPa, and aged them: it put a vacancy (neutral, and +2) or a proton at each O, or a hydride beside each metal atom, relaxed, undid that and relaxed again, and kept any form that was over 0.04 eV lower with no O–O or metal–metal bond. A wider search can still find lower ones. A sputtered or ALD film isn't made so, and its structure may differ.", "known_errors": "An initial-state shift can have the wrong sign beside a defect: in our first 450 or so defects, r²SCAN's hole added 0.4 to 1.0 eV at a hydroxyl, and took 0.3 to 1.0 eV from a metal with trapped electrons, 0.2 ± 0.1 from a hydride's metal and 0.1 ± 0.2 from an O beside a vacancy. Beside a charged defect that was alone, with no free carriers, the shifts would be roughly 0.2 eV higher for each positive charge and lower for each negative one, which can be 100% of them, and that isn't added. The few drawn atoms leave the zero of the shifts with a hole unsure by about 0.04 eV, or 8% of a shift of 0.5 eV. In five defects' cells, a cutoff of 600 eV or four k-points moved r²SCAN's shifts by at most 0.01 eV, or 2% of their mean size. Between gases, such shifts were within about 5% of those of PySCF with all electrons, though each metal had only two or three gases. No larger cell was tried, and no second code has repeated a film.", "lab_check": "Against hydroxyls' measured O 1s shifts in eight crystalline hydroxides and oxyhydroxides, r²SCAN's were 14% (0.16 eV) off on average, mostly too small, which passes our bar of 25%. LAK's and HSE06's were 12% off. In amorphous InGaZnO₄, ZnGa₂O₄ and ZnAl₂O₄, seven separations of O 1s from a metal's line, less the same in that metal's own oxide, were 92% (0.23 eV) off in r²SCAN, which misses that bar, though the sources themselves scatter by 0.1 to 0.3 eV. The shifts of metal–metal bonds in GaSe and InSe had the right sign and were 33% too small, but are too few for a test. No shift at a vacancy or a hydride was checked.", "series": "XPS shifts: single H atoms in oxygen vacancies in amorphous Ga–Zn oxide (Ga:Zn = 1:2)", "cell": {"name": "cell 2, site 134", "atoms_with_no_defect": "Ga24 Zn48 O84", "side_Å": 12.45, "film's_density_g/cm³": 5.14}, "charge": "−1", "hydrogen_is": "H on metal", "metals_about_the_vacant_site_in_the_perfect_film": "Zn4", "atoms_within_4_Å_of_the_defect_or_described_below,_by_their_numbers_in_this_cell,_xyz_in_Å": "the vacant site: -0.23 -2.77 2.76; H 155: 0.00 0.00 0.00; Zn 24: 0.80 1.39 0.26; Zn 64: 0.57 -1.44 2.28; Zn 46: -1.53 0.30 0.65; Zn 42: 0.96 -3.92 2.16; Zn 65: 0.60 -2.94 4.43; Zn 66: -2.11 -3.18 1.90; O 136: -1.07 -1.68 1.13; Zn 63: -0.04 -2.31 -0.44; O 82: 2.06 0.88 -1.27; Ga 1: 2.61 -0.72 -0.47; O 103: -0.58 2.73 0.13; O 105: -0.87 1.01 -2.51; O 102: -2.35 -4.68 3.19; O 137: 2.31 -1.26 1.29; Zn 28: -0.63 -5.44 3.94; O 134: 0.77 -3.96 0.18; O 143: 0.06 -5.71 2.14; O 111: -1.59 1.35 2.30; O 114: 0.84 0.14 3.39; O 78: 1.89 -2.14 -1.41; O 128: -1.81 -0.55 4.52; Zn 35: 1.01 0.96 -2.96; O 117: 2.51 -2.22 4.48; O 127: -3.22 0.63 -0.20; Zn 48: -1.63 -0.68 -2.81; O 144: 2.40 2.01 1.10; O 74: -0.87 -2.33 -2.21; O 93: -0.45 -2.64 6.11; O 77: 0.69 -4.85 5.24; O 122: 2.89 -4.11 2.25; Zn 55: -0.71 -5.27 0.38; O 109: -3.72 -2.00 2.07; O 138: -2.34 -4.11 0.08; Zn 60: 3.40 -2.27 2.57; Ga 5: -1.19 3.11 1.83; Ga 7: -0.78 0.82 3.86; Zn 70: -3.51 -1.01 3.77; Ga 6: -1.85 -1.51 6.10; Zn 45: 2.27 -0.31 4.60", "about_this_form": ["A wider search in r²SCAN has since found a lower form at this site and charge.", "In r²SCAN this form's highest filled level lies over the conduction edge or within 0.3 eV of it, so in a larger cell the band may take its electrons.", "The perfect film here is a lower form of the cell, to which the search for this defect led, though the drawn atoms are the first form's.", "Its H is bonded as at charge +1, and metals nearby trap the two further electrons. Except in Ga-rich films with no In, such forms nearly always lie over their site's form at +1 in HSE06, even with the Fermi level at the conduction edge."], "atoms": [{"line": "O 1s of atom 105", "is": "the most changed O within 4 Å", "neighbours_(and_how_many_O_each_metal_has)": "Zn at 1.87 Å (4 O), Zn at 1.88 Å (4 O), Zn at 1.93 Å (4 O)", "from_the_defect_Å": 2.84, "in_the_perfect_film": "Zn at 1.93 Å (4 O), Zn at 1.95 Å (4 O), Zn at 1.99 Å (4 O), Zn at 2.00 Å (4 O)", "moved_from_there_Å": 0.15, "initial-state_shift_in_r²SCAN_eV": -0.78, "of_which_the_change_from_the_perfect_film_eV": -0.95, "shift_with_the_hole_eV": {"r²SCAN": -0.8, "LAK": -0.82, "HSE06": -0.85}}, {"line": "Zn 2p of atom 24", "is": "the nearest metal to an H on metal", "neighbours": "O at 1.92, 1.92 and 2.05 Å; H at 1.63 Å; nearest metal Zn at 2.60 Å", "from_the_defect_Å": 1.63, "in_the_perfect_film": "O at 1.88, 2.01, 2.02 and 2.12 Å; nearest metal Zn at 2.61 Å", "moved_from_there_Å": 0.5, "initial-state_shift_in_r²SCAN_eV": 0.33, "of_which_the_change_from_the_perfect_film_eV": 0.12, "shift_with_the_hole_eV": {"r²SCAN": -0.12, "LAK": -0.17, "HSE06": -0.17}}, {"line": "Zn 2p of atom 65", "is": "a metal with a share of the trapped electrons", "neighbours": "O at 2.01, 2.04 and 2.08 Å; nearest metal Zn at 2.50 Å", "from_the_defect_Å": 1.87, "in_the_perfect_film": "O at 1.90, 1.95, 2.02 and 2.08 Å; nearest metal Zn at 2.89 Å", "moved_from_there_Å": 0.36, "s_electrons_gained_in_r²SCAN": 0.08, "initial-state_shift_in_r²SCAN_eV": 0.54, "of_which_the_change_from_the_perfect_film_eV": 0.94, "shift_with_the_hole_eV": {"r²SCAN": -0.27, "LAK": -0.3, "HSE06": -0.33}}, {"line": "Zn 2p of atom 42", "is": "a metal with a share of the trapped electrons", "neighbours": "O at 1.94, 1.98 and 2.00 Å; nearest metal Zn at 2.50 Å", "from_the_defect_Å": 1.76, "in_the_perfect_film": "O at 1.86, 1.97, 1.98 and 1.99 Å; nearest metal Zn at 2.71 Å", "moved_from_there_Å": 0.21, "s_electrons_gained_in_r²SCAN": 0.07, "initial-state_shift_in_r²SCAN_eV": 0.32, "of_which_the_change_from_the_perfect_film_eV": 0.78, "shift_with_the_hole_eV": {"r²SCAN": -0.61, "LAK": -0.69, "HSE06": -0.71}}], "other_atoms_within_4_Å": {"columns": "the atom (and its neighbours), its distance from the defect in Å, its initial-state shift in r²SCAN, and the change in that from the perfect film, in eV", "rows": ["Zn 64 (3 O, was 4 O) 1.63 0.32 0.46", "Zn 46 (3 O and 1 H, was 4 O) 1.69 0.28 0.38", "Zn 66 (4 O) 2.10 0.17 0.02", "O 136 (Zn4) 2.13 -0.25 -0.29", "Zn 63 (4 O) 2.35 -0.12 -0.12", "O 82 (GaZn3) 2.58 -0.20 -0.21", "Ga 1 (4 O) 2.75 -0.34 -0.09", "O 103 (GaZn2, was GaZn3) 2.79 -0.46 -0.77", "O 102 (Zn4) 2.88 0.02 0.16", "O 137 (GaZn2) 2.93 -0.64 -0.23", "Zn 28 (4 O) 2.94 -0.05 0.11", "O 134 (Zn4) 3.01 -0.64 -0.26", "O 143 (Zn4) 3.02 -0.44 -0.11", "O 111 (Ga2Zn) 3.10 -0.43 0.00", "O 114 (GaZn2) 3.17 -0.47 -0.29", "O 78 (GaZn3) 3.18 -0.42 -0.15", "O 128 (Ga2Zn) 3.25 -0.14 0.21", "Zn 35 (4 O) 3.27 -0.65 -0.34", "O 117 (Zn4, was Zn3) 3.29 -0.28 0.50", "O 127 (GaZn2) 3.29 -0.13 -0.16", "Zn 48 (4 O) 3.32 0.04 -0.13", "O 144 (GaZn2) 3.32 -0.43 -0.05", "O 74 (Zn4) 3.33 -0.21 -0.11", "O 93 (GaZn2) 3.36 -0.29 0.20", "O 77 (Zn4) 3.37 -0.17 0.02", "O 122 (GaZn2) 3.44 -0.66 -0.19", "Zn 55 (4 O) 3.48 0.14 -0.04", "O 109 (GaZn3) 3.63 0.25 -0.23", "O 138 (GaZn3) 3.66 0.37 -0.09", "Zn 60 (4 O) 3.67 -0.11 -0.28", "Ga 5 (4 O) 3.80 -0.75 -0.33", "Ga 7 (4 O) 3.80 -0.78 -0.18", "Zn 70 (4 O) 3.85 -0.04 0.16", "Ga 6 (4 O) 3.92 -0.14 0.45", "Zn 45 (4 O) 3.97 -0.38 0.11"]}, "initial-state_shifts_in_r²SCAN_of_the_cell's_83_O": {"mean_change_from_the_perfect_film_of_the_21_within_4_Å_eV": -0.14, "greatest_eV": {"here": 0.94, "at_the_same_sites_in_the_perfect_film": 0.92}, "number_over_+0.8_eV": {"here": 2, "at_the_same_sites_in_the_perfect_film": 3}}, "rough_addition_to_the_shifts_beside_the_defect_if_it_were_alone,_with_no_background_or_free_carriers,_as_a_point_charge_in_the_film's_calculated_static_permittivity_eV": -0.26, "mean_seconds_for_one_hole_on_16_vCPUs,_with_the_last_two_starting_from_r²SCAN's_orbitals": {"the start in PBEsol": 162, "r²SCAN": 225, "LAK": 231, "HSE06": 1951}, "run_times": ["r²SCAN ground state, with core levels and field gradients, in VASP, 2 runs (156 atoms): 676 to 786 s each on 16 vCPUs (AMD EPYC).", "single points with a core hole in r²SCAN, then LAK, then HSE06, in VASP, 4 runs (156 atoms): 2,114 to 3,222 s each on 16 vCPUs (AMD EPYC, Intel Xeon).", "LAK ground state, with core levels and field gradients, in VASP (156 atoms): 442 s on 16 vCPUs (AMD EPYC).", "HSE06 ground state, with core levels and field gradients, in VASP (156 atoms): 2,448 s on 16 vCPUs (Intel Xeon)."]}